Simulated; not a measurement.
{"formula": "SrPt4Ge12", "space_group": "Im-3", "property": "orbital make-up of the electronic states", "method": {"name": "r²SCAN, with Löwdin's projections of the states", "program": "our DFT code", "known_error": "In our tests on 61 crystals, our DFT code and VASP agreed within 0.05 eV on a centre and 1 point on a share nine times in ten, but another choice of orbitals often changes a share by 10 to 60% of itself, and typically moves a centre by 0.1 eV, or by 0.3 for an early metal's d and 0.7 for a metal's p."}, "notes": ["Our DFT code projects the states on free atoms' orbitals, made orthogonal by Löwdin's method, and our own script averages over energy, so counts and shares are approximate.", "A shell's centre is the mean energy of the middle 80% of its filled states, over all its element's atoms, and its marks are the means around their 10% and 90% points. Its count includes its share of the bonds, so a formally empty shell has one too.", "Energies are from the Fermi level, and states are counted down to −12 eV, or −17 for Ge 4s and Ge 4p. A shell may have gaps between its marks, so its centre is a mean and needn't be a level. Weight in a distant band can pull a mark far out, and the centre too.", "Densities of states are of both spins, and are converged to about 5%, except beside narrow peaks and in dips. Those at the Fermi level are averaged over about 0.1 eV, so beside a steep edge they take in its tail.", "The rest of the states lies in shells that aren't named, such as most elements' outer s, or in no orbital, as between the atoms. Most metals' empty p shells aren't projected on, so their neighbours' counts and shares take in part of that weight.", "The empty d shell of Sr is projected on for the shares, and not for the counts.", "The d shell of Sr is wide enough to take in part of the neighbours' states, so its weight at the Fermi level can be too high.", "These states are calculated without spin–orbit coupling, which would split Pt 5d."], "values": {"filled_shells": {"Pt 5d": {"electrons_per_atom": 8.9, "centre_eV": -3.81, "lower_mark_eV": -5.9, "upper_mark_eV": -2.0}, "Ge 4s": {"electrons_per_atom": 1.5, "centre_eV": -8.17, "lower_mark_eV": -11.2, "upper_mark_eV": -2.7}, "Ge 4p": {"electrons_per_atom": 2.6, "centre_eV": -3.17, "lower_mark_eV": -8.1, "upper_mark_eV": -0.5}}, "states_at_the_fermi_level_per_eV_per_atom": 0.49, "mean_states_per_eV_per_atom_in_ranges_from_the_fermi_level": {"−1.5 to 0 eV": 0.55, "−0.3 to 0 eV": 0.5, "0 to 0.3 eV": 0.49, "0 to 1.5 eV": 0.24}, "shares_at_the_fermi_level_percent": {"Ge 4p": 79, "Pt 5d": 7, "Ge 4s": 5, "Sr 4d": 3, "the rest": 5}, "states_at_the_fermi_level_per_eV_per_atom_of_its_element": {"Sr 4d": 0.28, "Pt 5d": 0.15, "Ge 4s": 0.037, "Ge 4p": 0.54}}, "structure": {"cell": {"a": 8.682}, "sites": [["Sr", "2a", 0, 0, 0], ["Pt", "8c", 0.25, 0.25, 0.25], ["Ge", "24g", 0, 0.1504, 0.3551]], "relaxed_in": "r²SCAN", "starting_structure": "a calculated one from the Materials Cloud three-dimensional crystals database, as copied in the data set Massive Atomic Diversity"}, "ground_state": {"method": "r²SCAN", "program": "our DFT code", "energy_above_hull_meV_per_atom": 21, "magnetic_order": "none"}, "notes_on_the_results": {"notes": ["Within 1.5 eV of the Fermi level the density of states, per eV and atom and averaged over about 0.1 eV, is highest (0.62) at −1.40 eV. It stays above half of that from −2.43 to +0.47 eV. Within 1.5 eV of the Fermi level it is lowest (0.008) at the upper end of that range."]}, "run_times": {"this_property": ["Our DFT code, r²SCAN single point with density of states, 2 runs (17 atoms, 6×6×6 k-mesh, 11×11×11 k-mesh for the density of states): 21 to 24 s each on 16 vCPUs (AMD EPYC).", "Of these, the runs added for the analysis of the shells (methods run: r²SCAN) used 5.6 vCPU-minutes.", "Of these, the runs added for the analysis of the Fermi level (methods run: r²SCAN) used 6.4 vCPU-minutes.", "A calculation may also rest on runs that weren't added for it."]}}